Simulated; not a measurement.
{"series": "Core levels after adsorption of HI on the metals, nitrides and oxides that meet in selective deposition", "what_changes": "the surface", "about": "These values are gathered from the members' own records, and the series may have further members that aren't given here. A pair of members is compared in the methods that have both. The methods disagree on it if two put it in opposite orders, each by more than any stated margin, and it's otherwise too close to tell if one is within that margin. Signs are counted likewise. A percentage is null where the mean size is within the margin. Agreement between methods doesn't show that they're right.", "quantities": [{"quantity": "I 3d5/2 binding energy from the Fermi level, in eV", "methods_and_checks": ["Plane-wave PAW DFT in VASP 6.6.1, as the difference of total energies with and without a core hole, corrected on a surface for the hole's periodic images. Each functional takes the same structure, which r²SCAN+rVV10 in our DFT code relaxed, mostly from a learned potential's proposal. Each element's binding energies are tied to one measured line, so the functionals' agreement on their size shows little, and it's their changes between members that test them. The runs have a frozen core, and on our test molecules r²SCAN's 2p shifts of Al, Si, P and S were on average 6 to 7% larger than all-electron PySCF's, by up to 0.6 eV, and some metals' were off by as large a share or more. A small shift whose initial- and final-state parts nearly cancel can be off by a larger one. A member with unlike atoms of an element gives the sort that its note names. Unless the quantity names an element, that atom can be of another element from one member to the next, as the one that binds comes first. Outside metals each face has its own zero, its vacuum level, so a change of binding energy between faces includes that of their potentials, and spectra wouldn't show it as it stands. Members can differ in their site and coverage, and their own records have the known errors."], "members": [{"member": "bare Cu(111)", "note": "3d5/2 of I in HI, bonded to H, and to Cu of the surface; its sort is unchecked against measurements", "r²SCAN": 620.83, "RPBE": 620.76, "PBEsol": 620.72}, {"member": "bare Ru(0001)", "note": "3d5/2 of I in HI, bonded to H, and to Ru of the surface; its sort is unchecked against measurements", "r²SCAN": 620.73, "RPBE": 620.67, "PBEsol": 620.63}, {"member": "Ru(0001), with a quarter layer of O in hcp hollows (2×2)", "note": "3d5/2 of I in HI, bonded to H, and to Ru of the surface; its sort is unchecked against measurements", "r²SCAN": 620.76, "RPBE": 620.74, "PBEsol": 620.68}, {"member": "bare Mo(110)", "note": "3d5/2 of I in HI, bonded to H, and to 2 Mo of the surface; its sort is unchecked against measurements", "r²SCAN": 620.99, "RPBE": 620.95, "PBEsol": 620.94}, {"member": "bare TiN(100)", "note": "3d5/2 of I in HI, bonded to H, and to Ti of the surface; its sort is unchecked against measurements", "r²SCAN": 621.33, "RPBE": 621.19, "PBEsol": 621.2}], "agreement": {"margin": 0.1, "all methods": {"on_each_member's_sign": {"agree": 5, "disagree": 0}, "on_each_pair's_order": {"agree": 7, "disagree": 0, "too_close_to_tell": 3}}, "RPBE against r²SCAN": {"on_each_member's_sign": {"agree": 5, "disagree": 0}, "on_each_pair's_order": {"agree": 7, "disagree": 0, "too_close_to_tell": 3}, "mean_difference": -0.066, "mean_absolute_difference_as_percent_of_the_mean_size": 0.0, "mean_absolute_difference_in_changes_between_members_as_percent_of_their_mean_size": 18.9}, "PBEsol against r²SCAN": {"on_each_member's_sign": {"agree": 5, "disagree": 0}, "on_each_pair's_order": {"agree": 7, "disagree": 0, "too_close_to_tell": 3}, "mean_difference": -0.094, "mean_absolute_difference_as_percent_of_the_mean_size": 0.0, "mean_absolute_difference_in_changes_between_members_as_percent_of_their_mean_size": 13.3}}}, {"quantity": "shift from free HI's I bonded to H, in eV", "methods_and_checks": ["Plane-wave PAW DFT in VASP 6.6.1, as the difference of total energies with and without a core hole, corrected on a surface for the hole's periodic images. Each functional takes the same structure, which r²SCAN+rVV10 in our DFT code relaxed, mostly from a learned potential's proposal. Each element's binding energies are tied to one measured line, so the functionals' agreement on their size shows little, and it's their changes between members that test them. The runs have a frozen core, and on our test molecules r²SCAN's 2p shifts of Al, Si, P and S were on average 6 to 7% larger than all-electron PySCF's, by up to 0.6 eV, and some metals' were off by as large a share or more. A small shift whose initial- and final-state parts nearly cancel can be off by a larger one. A member with unlike atoms of an element gives the sort that its note names. Unless the quantity names an element, that atom can be of another element from one member to the next, as the one that binds comes first. Outside metals each face has its own zero, its vacuum level, so a change of binding energy between faces includes that of their potentials, and spectra wouldn't show it as it stands. Members can differ in their site and coverage, and their own records have the known errors."], "members": [{"member": "bare Cu(111)", "note": "3d5/2 of I in HI, bonded to H, and to Cu of the surface; counted from free HI's I bonded to H; its sort is unchecked against measurements", "r²SCAN": -1.88, "RPBE": -2.19, "PBEsol": -1.92}, {"member": "bare Ru(0001)", "note": "3d5/2 of I in HI, bonded to H, and to Ru of the surface; counted from free HI's I bonded to H; its sort is unchecked against measurements", "r²SCAN": -1.78, "RPBE": -2.02, "PBEsol": -1.75}, {"member": "Ru(0001), with a quarter layer of O in hcp hollows (2×2)", "note": "3d5/2 of I in HI, bonded to H, and to Ru of the surface; counted from free HI's I bonded to H; its sort is unchecked against measurements", "r²SCAN": -1.59, "RPBE": -1.8, "PBEsol": -1.57}, {"member": "bare Mo(110)", "note": "3d5/2 of I in HI, bonded to H, and to 2 Mo of the surface; counted from free HI's I bonded to H; its sort is unchecked against measurements", "r²SCAN": -1.94, "RPBE": -2.17, "PBEsol": -1.88}, {"member": "bare TiN(100)", "note": "3d5/2 of I in HI, bonded to H, and to Ti of the surface; counted from free HI's I bonded to H; its sort is unchecked against measurements", "r²SCAN": -3.52, "RPBE": -3.74, "PBEsol": -3.45}, {"member": "hydroxylated monoclinic HfO₂(-111), with 2.3 terminal OH and 2.3 bridging OH per nm²", "note": "3d5/2 of I in HI, bonded to H, and to Hf of the surface; counted from free HI's I bonded to H; its sort is unchecked against measurements", "r²SCAN": -1.22, "HSE06": -1.2, "PBEsol": -1.33}], "agreement": {"margin": 0.1, "all methods": {"on_each_member's_sign": {"agree": 6, "disagree": 0}, "on_each_pair's_order": {"agree": 13, "disagree": 0, "too_close_to_tell": 2}}, "PBEsol against r²SCAN": {"on_each_member's_sign": {"agree": 6, "disagree": 0}, "on_each_pair's_order": {"agree": 13, "disagree": 0, "too_close_to_tell": 2}, "mean_difference": 0.005, "mean_absolute_difference_as_percent_of_the_mean_size": 2.8, "mean_absolute_difference_in_changes_between_members_as_percent_of_their_mean_size": 9.6}, "RPBE against r²SCAN": {"on_each_member's_sign": {"agree": 5, "disagree": 0}, "on_each_pair's_order": {"agree": 8, "disagree": 0, "too_close_to_tell": 2}, "mean_difference": -0.242, "mean_absolute_difference_as_percent_of_the_mean_size": 11.3, "mean_absolute_difference_in_changes_between_members_as_percent_of_their_mean_size": 5.5}}}, {"quantity": "shift from the substrate's own line, of a surface atom that the species has changed, in eV", "methods_and_checks": ["Plane-wave PAW DFT in VASP 6.6.1, as the difference of total energies with and without a core hole, corrected on a surface for the hole's periodic images. Each functional takes the same structure, which r²SCAN+rVV10 in our DFT code relaxed, mostly from a learned potential's proposal. Each element's binding energies are tied to one measured line, so the functionals' agreement on their size shows little, and it's their changes between members that test them. The runs have a frozen core, and on our test molecules r²SCAN's 2p shifts of Al, Si, P and S were on average 6 to 7% larger than all-electron PySCF's, by up to 0.6 eV, and some metals' were off by as large a share or more. A small shift whose initial- and final-state parts nearly cancel can be off by a larger one. A member with unlike atoms of an element gives the sort that its note names. Unless the quantity names an element, that atom can be of another element from one member to the next, as the one that binds comes first. Outside metals each face has its own zero, its vacuum level, so a change of binding energy between faces includes that of their potentials, and spectra wouldn't show it as it stands. Members can differ in their site and coverage, and their own records have the known errors."], "members": [{"member": "bare Cu(111)", "note": "2p3/2 of surface Cu bonded to 9 Cu, and to I of the species; its sort is unchecked against measurements", "r²SCAN": -0.06, "RPBE": -0.07, "PBEsol": -0.08}, {"member": "bare Ru(0001)", "note": "3d5/2 of surface Ru bonded to 9 Ru, and to I of the species; its sort is unchecked against measurements", "r²SCAN": -0.31, "RPBE": -0.29, "PBEsol": -0.27}, {"member": "Ru(0001), with a quarter layer of O in hcp hollows (2×2)", "note": "3d5/2 of surface Ru bonded to 9 Ru, and to I of the species; its sort is unchecked against measurements", "r²SCAN": -0.41, "RPBE": -0.37, "PBEsol": -0.35}, {"member": "bare Mo(110)", "note": "3d5/2 of surface Mo bonded to 10 Mo, and to I of the species; its sort is unchecked against measurements", "r²SCAN": -0.19, "RPBE": -0.21, "PBEsol": -0.21}, {"member": "bare TiN(100)", "note": "2p3/2 of surface Ti bonded to 5 N, and to I of the species; its sort is unchecked against measurements", "r²SCAN": 0.06, "RPBE": 0.04, "PBEsol": 0.04}, {"member": "hydroxylated monoclinic HfO₂(-111), with 2.3 terminal OH and 2.3 bridging OH per nm²", "note": "4f7/2 of surface Hf bonded to 6 O, and to I of the species; its sort is unchecked against measurements", "r²SCAN": 0.15, "HSE06": 0.17, "PBEsol": 0.14}], "agreement": {"margin": 0.1, "all methods": {"on_each_member's_sign": {"agree": 4, "disagree": 0, "too_close_to_tell": 2}, "on_each_pair's_order": {"agree": 12, "disagree": 0, "too_close_to_tell": 3}}, "PBEsol against r²SCAN": {"on_each_member's_sign": {"agree": 4, "disagree": 0, "too_close_to_tell": 2}, "on_each_pair's_order": {"agree": 12, "disagree": 0, "too_close_to_tell": 3}, "mean_difference": 0.005, "mean_absolute_difference_as_percent_of_the_mean_size": 14.4, "mean_absolute_difference_in_changes_between_members_as_percent_of_their_mean_size": 14.6}, "RPBE against r²SCAN": {"on_each_member's_sign": {"agree": 3, "disagree": 0, "too_close_to_tell": 2}, "on_each_pair's_order": {"agree": 8, "disagree": 0, "too_close_to_tell": 2}, "mean_difference": 0.002, "mean_absolute_difference_as_percent_of_the_mean_size": 10.7, "mean_absolute_difference_in_changes_between_members_as_percent_of_their_mean_size": 13.4}}}]}